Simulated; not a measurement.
{"formula": "CdZn3Se4", "space_group": "P-4m2", "property": "band gap", "method": {"name": "HSE06, without phonons or spin–orbit coupling, but for the values that name the coupling", "program": "dft", "known_error": "In our tests on 150 semiconductors to which it gave 1 to 4 eV, HSE06 missed the measured gap by 0.3 eV on average, and was up to about 1 eV too narrow in ionic ones."}, "notes": ["The change that spin–orbit coupling makes to the gap is from HSE06 made self-consistent with it.", "In our tests on 16 gaps under 4 eV, HSE06 with the coupling was 0.2 eV narrower than measured on average, and it can be 1 eV narrower in an ionic crystal."], "values": {"band_gap_eV": 2.11, "gap_type": "direct", "valence_top_at": "Γ", "conduction_bottom_at": "Γ", "least_direct_gap_eV": 2.11, "band_gap_with_spin_orbit_eV": 1.97, "least_direct_gap_with_spin_orbit_eV": 1.97}, "measured": ["Measured on Zn3CdSe4 (alloy, F-43m): band gap 2.46 eV (film, 15 K, photoluminescence)."], "structure": {"cell": {"a": 4.051, "c": 11.604}, "sites": [["Cd", "1a", 0, 0, 0], ["Zn", "1d", 0, 0, 0.5], ["Zn", "2f", 0.5, 0.5, 0.2616], ["Se", "2g", 0, 0.5, 0.1432], ["Se", "2g", 0, 0.5, 0.6192]], "relaxed_in": "r²SCAN+rVV10", "starting_structure": "a calculated one from the Alexandria database"}, "ground_state": {"method": "r²SCAN+rVV10", "program": "dft", "energy_above_hull_meV_per_atom": 10, "band_gap_eV": 1.54, "magnetic_order": "none"}, "run_times": {"this_property": ["HSE06 single point (8 atoms, 50 k-points): 9 s on 16 vCPUs (AMD EPYC).", "r²SCAN+SOC single point with band energies (8 atoms, 32 k-points, with a search for the band edges over many further k-points): 16 s on 16 vCPUs (AMD EPYC).", "HSE06+SOC single point (8 atoms, 50 k-points): 66 s on 16 vCPUs (AMD EPYC).", "r²SCAN single point, 2 runs (8 atoms): 9 s (50 k-points) and 14 s (196 k-points) on 4 vCPUs (AMD EPYC).", "r²SCAN single point with band energies, 2 runs (8 atoms, 50 k-points): 7 s (bands at 3 k-points) and 16 s (bands at 58 k-points) on 4 vCPUs (AMD EPYC).", "Together these used 27 vCPU-minutes."]}}